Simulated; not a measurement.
{"formula": "Hf3Ge2", "space_group": "P4/mbm", "property": "phonon spectrum", "method": {"name": "harmonic phonons by finite displacements in r²SCAN", "program": "The DFT code for the forces and phonopy 4.13 for the interpolation, with our own scripts for the force constants and sums", "known_error": "In our tests on crystals that r²SCAN makes metals without moments, the entropy at 298 K was typically 2% from the measured one and at worst 13% too low (13 crystals), the highest optical frequency at Γ, without any longitudinal shift, typically 4% and at worst 14% (14), and the zone's boundary wasn't tested."}, "notes": ["The force constants are from frozen waves at 6 distinct wavevectors, on a superlattice that is at least 7 Å across.", "The electrons are smeared by 0.15 eV, which weakens any anomaly that comes from the Fermi surface.", "On a superlattice under 10 Å across the displacements may be off by 5% or more, since it has few of the long waves on which they rest.", "The sums over the modes are given whether or not the crystal survives to each temperature, and leave out anharmonicity, thermal expansion and the electrons' part.", "The k-points can move a metal's low modes far: in our tests a denser mesh raised one by half in one metal, and made a large imaginary one real in another.", "An instability that the Fermi surface causes between the calculated wavevectors could be missed, as could a weak one to a uniform strain.", "The Debye temperature is that of a Debye spectrum with the same mean frequency, and can lie far from the usual one, which rests on the sound waves.", "The dispersion's lines are in the reciprocal axes of the conventional cell, and run from Γ up to the wave that doubles the primitive cell. A point with * is interpolated, which is least sure for the lowest branches, and can make a real mode imaginary. On a superlattice under 10 Å across, a low mode with * can be off by half or more, as one was in our test of HfVGe.", "The values leave out spin–orbit coupling."], "values": {"has_imaginary_modes": false, "highest_frequency_cm-1": 244, "optical_frequencies_at_gamma_cm-1": [96, 99, 100, 105, 109, 109, 116, 116, 119, 130, 130, 137, 143, 143, 145, 191, 195, 195, 201, 206, 206, 209, 214, 214, 217, 238, 240], "frequencies_at_zone_boundary_cm-1": {"Z": [51, 82, 84, 89, 89, 105, 105, 107, 113, 113, 113, 122, 122, 127, 133, 141, 141, 151, 194, 194, 194, 204, 208, 213, 213, 222, 222, 226, 230, 242], "X": [59, 59, 67, 67, 96, 96, 99, 99, 112, 112, 124, 124, 131, 131, 132, 132, 138, 138, 189, 189, 201, 201, 209, 209, 210, 210, 214, 214, 243, 243], "A": [60, 60, 103, 103, 111, 111, 111, 111, 111, 111, 115, 115, 117, 117, 120, 120, 152, 152, 189, 189, 209, 209, 214, 214, 215, 215, 218, 218, 239, 239], "R": [66, 66, 91, 91, 106, 106, 112, 112, 116, 116, 121, 121, 124, 124, 133, 133, 137, 137, 197, 197, 205, 205, 209, 209, 213, 213, 222, 222, 239, 239], "M": [80, 80, 85, 85, 88, 88, 99, 99, 116, 116, 120, 120, 121, 121, 127, 127, 143, 143, 195, 195, 199, 199, 204, 204, 205, 205, 217, 217, 242, 242]}, "dispersion_cm-1": {"(ζ, 0, 0)": {"ζ = 0": [0, 0, 0, 96, 99, 100, 105, 109, 109, 116, 116, 119, 130, 130, 137, 143, 143, 145, 191, 195, 195, 201, 206, 206, 209, 214, 214, 217, 238, 240], "ζ = 1/4*": [30, 35, 54, 84, 91, 98, 102, 109, 110, 116, 118, 122, 126, 131, 138, 139, 140, 143, 187, 193, 202, 202, 202, 206, 211, 213, 214, 215, 240, 242], "ζ = 1/2": [59, 59, 67, 67, 96, 96, 99, 99, 112, 112, 124, 124, 131, 131, 132, 132, 138, 138, 189, 189, 201, 201, 209, 209, 210, 210, 214, 214, 243, 243]}, "(ζ, ζ, 0)": {"ζ = 0": [0, 0, 0, 96, 99, 100, 105, 109, 109, 116, 116, 119, 130, 130, 137, 143, 143, 145, 191, 195, 195, 201, 206, 206, 209, 214, 214, 217, 238, 240], "ζ = 1/4*": [48, 49, 72, 84, 92, 93, 99, 104, 111, 115, 120, 121, 127, 129, 132, 136, 141, 145, 188, 195, 201, 202, 203, 203, 209, 213, 214, 216, 241, 243], "ζ = 1/2": [80, 80, 85, 85, 88, 88, 99, 99, 116, 116, 120, 120, 121, 121, 127, 127, 143, 143, 195, 195, 199, 199, 204, 204, 205, 205, 217, 217, 242, 242]}, "(0, 0, ζ)": {"ζ = 0": [0, 0, 0, 96, 99, 100, 105, 109, 109, 116, 116, 119, 130, 130, 137, 143, 143, 145, 191, 195, 195, 201, 206, 206, 209, 214, 214, 217, 238, 240], "ζ = 1/4*": [66, 66, 76, 81, 92, 92, 110, 112, 114, 117, 120, 121, 121, 123, 132, 132, 141, 141, 198, 199, 199, 202, 202, 207, 213, 215, 220, 220, 234, 241], "ζ = 1/2": [51, 82, 84, 89, 89, 105, 105, 107, 113, 113, 113, 122, 122, 127, 133, 141, 141, 151, 194, 194, 194, 204, 208, 213, 213, 222, 222, 226, 230, 242]}}, "density_of_states": {"bin_width_cm-1": 20, "percent_of_modes": [0, 0, 2, 6, 11, 18, 18, 5, 0, 9, 23, 3, 5]}, "mean_frequency_cm-1": 150, "mean_frequency_by_element_cm-1": {"Hf": 121, "Ge": 195}, "debye_temperature_of_the_mean_frequency_K": 289, "widest_gap_cm-1": 35, "branch_groups": [{"branches": 18, "range_cm-1": [0, 152], "kinetic_energy_percent": {"Hf": 89, "Ge": 11}}, {"branches": 12, "range_cm-1": [187, 244], "kinetic_energy_percent": {"Ge": 84, "Hf": 16}}], "zero_point_energy_meV_per_atom": 28.0, "vibrational_free_energy_meV_per_atom": {"50 K": 27, "100 K": 23, "200 K": 3, "298 K": -28, "600 K": -169, "1000 K": -414}, "vibrational_entropy_J_per_K_mol_atoms": {"50 K": 3.5, "100 K": 12.2, "200 K": 26.1, "298 K": 35.4, "600 K": 52.4, "1000 K": 65.0}, "isochoric_heat_capacity_J_per_K_mol_atoms": {"50 K": 8.0, "100 K": 17.0, "200 K": 22.4, "298 K": 23.8, "600 K": 24.6, "1000 K": 24.8}, "isochoric_specific_heat_at_298_K_J_per_g_K": 0.174, "mean_on_site_force_constant_N_per_m": {"Hf": 170, "Ge": 171}, "rms_displacement_along_one_axis_at_298_K_Å": {"Hf": 0.063, "Ge": 0.063}, "rms_displacement_along_one_axis_at_0_K_Å": {"Hf": 0.03, "Ge": 0.036}, "rms_displacement_by_axis_at_298_K_Å": {"Hf": {"c": 0.068, "perpendicular to c": 0.061}, "Ge": {"c": 0.066, "perpendicular to c": 0.062}}}, "structure": {"cell": {"a": 7.115, "c": 3.703}, "sites": [["Hf", "2a", 0, 0, 0], ["Hf", "4h", 0.1698, 0.6698, 0.5], ["Ge", "4g", 0.3692, 0.8692, 0]], "relaxed_in": "r²SCAN", "starting_structure": "a calculated one from the Materials Project"}, "ground_state": {"method": "r²SCAN", "program": "dft", "energy_above_hull_meV_per_atom": 0, "magnetic_order": "none"}, "notes_on_the_results": {"notes": ["The zone's boundary is listed only where a wave doubles the cell. The softest mode there has 100% of its kinetic energy on Hf, and moves the atoms mostly along c. Hf moves furthest."]}, "run_times": {"this_property": ["r²SCAN single point (10 atoms, 384 k-points): 26 s on 4 vCPUs (AMD EPYC).", "r²SCAN single point, 24 runs: from 35 s (10 atoms, 384 k-points) to 2.0 min (20 atoms, 192 k-points) on 16 vCPUs, summing to 30 min.", "phonopy, phonon spectrum and thermal properties from given force constants (10 atoms): 2 s on 4 vCPUs (AMD EPYC).", "phonopy, phonon density of states from given force constants (10 atoms): 2 s on 4 vCPUs (AMD EPYC).", "phonopy, phonon dispersion from given force constants (10 atoms): 1 s on 4 vCPUs (AMD EPYC).", "Together these used 7.9 vCPU-hours."]}}